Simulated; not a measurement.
{"formula": "Mg2B24C", "space_group": "P-4n2", "property": "Seebeck coefficient against doping and temperature", "of": {"carriers": "electrons"}, "method": {"name": "Boltzmann equation at a constant relaxation time, on r²SCAN's bands with spin–orbit coupling", "program": "The DFT code and BoltzTraP2 26.3.1", "known_error": "In our only tests with gaps over 1 eV in r²SCAN, on three oxides and TiCoSb, whose gaps reach 2.2 eV, it fell short of all 14 measured coefficients, typically by a third. Our checks add no k-points between the lines that a note describes, so a value can occasionally be off by several times what they show, above all where many bands cross near an edge, as in a supercell."}, "notes": ["Each mass is that of one parabolic band with as many electrons and the same conductivity or Seebeck coefficient.", "The values without an axis are for grains of all orientations side by side.", "While one sign of carrier conducts, the coefficient depends on how the relaxation time changes with energy, and not on its length. The second set of values has scattering in proportion to the density of states, which in doped crystals missed measurements by more, nearly always falling short, and sometimes had the wrong sign.", "Doping only moves the Fermi level in the static crystal's bands, which is crude at 10²¹ per cm³. Phonon drag and polarons are left out, and whether the crystal can be so doped or so heated isn't calculated.", "The remaining notes are on the crystal's structure and ground state.", "The gap in r²SCAN is typically 20 to 30% too narrow, by our tests."], "structure": {"cell": {"a": 8.947, "c": 5.077}, "sites": [["Mg", "2a", 0, 0, 0], ["Mg", "2c", 0, 0.5, 0.25], ["B", "8i", 0.0778, 0.2407, 0.9153], ["B", "8i", 0.0797, 0.3252, 0.5985], ["B", "8i", 0.0926, 0.7692, 0.0874], ["B", "8i", 0.0985, 0.6938, 0.4164], ["B", "8i", 0.116, 0.1283, 0.6245], ["B", "8i", 0.2354, 0.2514, 0.4149], ["C", "2b", 0, 0, 0.5]], "relaxed_in": "r²SCAN", "starting_structure": "a calculated one from the Materials Project"}, "values": {"net_doping_per_cm3": [1e+18, 1e+19, 1e+20, 1e+21], "seebeck_coefficient_microvolt_per_K": {"300 K": [-451, -258, -100, -38], "600 K": [-556, -360, -182, -75], "900 K": [-628, -431, -244, -108]}, "seebeck_coefficient_with_scattering_by_density_of_states_microvolt_per_K": {"300 K": [-400, -208, -53, 2], "600 K": [-486, -290, -109, -3], "900 K": [-542, -345, -156, -18]}, "seebeck_coefficient_by_axis_microvolt_per_K": {"a": {"300 K": [-452, -259, -101, -36], "600 K": [-557, -361, -182, -74], "900 K": [-630, -432, -246, -112]}, "c": {"300 K": [-450, -257, -100, -40], "600 K": [-555, -359, -181, -75], "900 K": [-627, -430, -243, -104]}}, "conductivity_over_relaxation_time_1e18_per_ohm_m_s": {"300 K": [0.065, 0.65, 6.0, 42], "600 K": [0.059, 0.58, 5.5, 39], "900 K": [0.051, 0.51, 4.9, 36]}, "conductivity_over_relaxation_time_by_axis_1e18_per_ohm_m_s": {"a": {"300 K": [0.046, 0.46, 4.3, 30], "600 K": [0.042, 0.42, 3.9, 28], "900 K": [0.036, 0.36, 3.5, 26]}, "c": {"300 K": [0.1, 1.0, 9.5, 66], "600 K": [0.093, 0.92, 8.7, 62], "900 K": [0.08, 0.8, 7.6, 56]}}, "fermi_level_above_the_conduction_band_bottom_eV": {"300 K": [-0.07, -0.01, 0.1, 0.33], "600 K": [-0.2, -0.08, 0.07, 0.32], "900 K": [-0.36, -0.18, 0.01, 0.28]}, "conductivity_mass_in_electron_masses": {"300 K": [0.43, 0.44, 0.47, 0.67], "600 K": [0.48, 0.48, 0.51, 0.72], "900 K": [0.55, 0.55, 0.58, 0.79]}, "seebeck_mass_in_electron_masses": {"300 K": [0.72, 0.72, 0.78, 1.3], "600 K": [0.81, 0.82, 0.88, 1.3], "900 K": [0.95, 0.95, 1.0, 1.3]}, "highest_power_factor_over_relaxation_time_1e10_W_per_m_K2_s": {"300 K": 6.2, "600 K": 22, "900 K": 42}, "doping_at_that_power_factor_per_cm3": {"300 K": 6e+20, "600 K": 7e+20, "900 K": 8e+20}, "seebeck_coefficient_at_that_power_factor_microvolt_per_K": {"300 K": -46, "600 K": -87, "900 K": -120}, "with_a_coefficient_of_at_least_100_microvolt_per_K": {"highest_power_factor_over_relaxation_time_1e10_W_per_m_K2_s": {"300 K": 6.1, "600 K": 22}, "doping_at_that_power_factor_per_cm3": {"300 K": 7e+19, "600 K": 5e+20}, "seebeck_coefficient_at_that_power_factor_microvolt_per_K": {"300 K": -118, "600 K": -101}}, "gap_of_these_bands_eV": 2.74}, "ground_state": {"method": "r²SCAN", "program": "dft", "energy_above_hull_meV_per_atom": 0, "magnetic_order": "none"}, "notes_on_the_results": {"notes": ["The bands have a gap of 2.74 eV, against a gap of 2.74 eV without spin–orbit coupling.", "Within 0.3 eV of their bottom, the conduction bands have minima at A (one valley, shared by 2 bands), at A (one valley, 0.13 eV higher) and at A (one valley, 0.24 eV higher). Valleys with a barrier of under 15 meV between them count as one. Where two bands cross, the interpolation can make the crossing look like a valley.", "The sums count the calculated bands' states within 1.2 eV of the band edges, with BoltzTraP2's limit on the Fermi function's argument (fd._FD_XMAX) set to 60. For the second set, our script finds the mean squared velocity at each energy in bins of 0.005 meV, on up to eight randomly shifted k-meshes.", "BoltzTraP2 interpolated the bands from 271 k-points that symmetry leaves distinct, and misses further points near the edges by about 1 meV. The crystal's lattice planes lie up to 8.9 Å apart, so each k-point near a band edge was put on a line of 12 across the zone, at right angles to those planes. As a check, the sums were repeated with lines of half as many, with other random shifts. That changes the given tables of Seebeck coefficients and conductivities by 1% or less, with a coefficient's size taken as at least 86 μV/K and at most 500.", "The highest power factor is sought among the dopings of 10¹⁷ to 10²¹ per cm³ that give the coefficient the carriers' own sign, and leave the Fermi level within 0.5 eV of the gap. At 300 and 600 K its coefficient is under 100 μV/K in size, so the carriers' own conduction of heat would leave a poor thermoelectric."]}, "run_times": {"this_property": ["r²SCAN+SOC single point with band energies, 3 runs (54 atoms, 24 k-points): from 39 s (bands at 18 k-points) to 94 s (bands at 68 k-points) on 16 vCPUs (AMD EPYC), summing to 3.5 min.", "r²SCAN+SOC single point with band energies (54 atoms, 24 k-points, bands at 162 k-points): 9.5 min on 16 vCPUs (Intel Xeon).", "BoltzTraP2, band interpolation and Boltzmann transport, 2 runs (54 atoms, 18 bands): 12 s (208 irreducible k-points) and 13 s (271 irreducible k-points) on 4 vCPUs (AMD EPYC).", "BoltzTraP2, band interpolation and search for valleys (54 atoms, 18 bands, 115 irreducible k-points): 2 s on 4 vCPUs (AMD EPYC).", "Together these used 3.5 vCPU-hours."]}}